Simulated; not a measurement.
{"formula": "MnHfO4", "space_group": "P2/c", "property": "refractive index and optical absorption", "method": {"name": "r²SCAN+U by independent particles, moved to HSE06's gap, without excitons, local fields, phonons or spin–orbit coupling", "program": "dft", "known_error": "We have no test on magnets, and in our tests on 54 other crystals with direct gaps over 1.2 eV, it missed the refractive index measured below the gap by 3% on average."}, "notes": ["In a magnet one shift for all transitions is crude, and those within an ion's own shell, which colour many such crystals, are missing.", "The onsets share the error of HSE06's gap. In our tests on 44 magnetic insulators of 3d metals, HSE06 missed the measured gap, mostly an edge of absorption, by 0.7 eV on average, and was usually too wide.", "The remaining notes are on the crystal's structure and ground state.", "In our tests on oxides, the gap in r²SCAN with a U missed measured ones by 0.5 eV on average, and was about as often too wide as too narrow.", "r²SCAN+U can choose the wrong magnetic order, or give one to a crystal that really has none."], "values": {"refractive_index_at_long_wavelengths": 2.38, "electronic_permittivity": 5.66, "refractive_index_at_589_nm": 2.49, "refractive_index_at_589_nm_by_polarisation": {"along b": 2.43, "at 37° from c": 2.45, "at 44° from a": 2.58}, "birefringence_at_long_wavelengths": 0.132, "birefringence_at_589_nm": 0.15, "abbe_number": 17, "onset_of_direct_absorption_at_1_per_μm_eV": 3.49, "onset_above_band_gap_eV": 0.32, "onset_of_direct_absorption_at_10_per_μm_eV": 3.8, "direct_absorption_at_589_nm_per_μm": 0, "efficiency_of_an_ideal_solar_cell_0.5_μm_thick_by_direct_absorption_percent": 1.2}, "structure": {"cell": {"a": 4.744, "b": 5.22, "c": 5.016, "beta": 97.87}, "sites": [["Mn", "2e", 0, 0.1629, 0.25], ["Hf", "2f", 0.5, 0.7132, 0.25], ["O", "4g", 0.23, 0.0826, 0.9757], ["O", "4g", 0.259, 0.4033, 0.4015]], "relaxed_in": "r²SCAN+U (U = 1.7 eV on Mn)", "starting_structure": "a calculated one from the Alexandria database"}, "ground_state": {"method": "r²SCAN+U", "program": "dft", "energy_above_hull_meV_per_atom": 50, "magnetic_order": "antiferromagnetic"}, "notes_on_the_results": {"notes": ["Every transition is moved up by 1.24 eV, which makes the least direct gap 3.40 eV, as in HSE06. The band gap in HSE06 is 3.17 eV, and without phonons nothing is absorbed between the two.", "The transition across r²SCAN+U's least direct gap is forbidden or nearly so: its Kane energy 2|p|²/m is under 0.01 eV. The first transition at that point whose mean Kane energy is 1 eV or more lies 1.95 eV higher.", "The polarisations' onsets lie close together: their spread, from where one reaches 1 per μm to where all do, is 0.07 eV.", "Up to 10 eV, the mean ε₂, smoothed, has peaks of 7.0 at 5.5 eV, 5.6 at 7.7 eV and 4.0 at 9.5 eV.", "Sunlight (AM1.5G) offers 1.1 mA/cm² above the band gap of 3.17 eV, of which a film 500 nm thick on a mirror, with no reflection at its front, absorbs 0.5 by direct transitions. With only the radiative loss of a perfect absorber with that gap, a film's efficiency would be 1.2%."]}, "run_times": {"this_property": ["HSE06 single point with band energies (24 atoms, 36 k-points, bands at 5 k-points, spin-polarised): 1.8 min on 16 vCPUs (AMD EPYC).", "r²SCAN+U single point with independent-particle optics, 2 runs (24 atoms, 168 k-points, spin-polarised): 55 s (1 k-point for the optics, 72 empty bands) and 26 min (100 empty bands) on 16 vCPUs (AMD EPYC).", "Together these used 7.5 vCPU-hours."]}}